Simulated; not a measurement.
{"formula": "Sr2Ir3CuGa4", "space_group": "P-4m2", "property": "plasma frequency and Fermi velocity", "method": {"name": "r²SCAN", "program": "The DFT code and BoltzTraP2 26.3.1", "known_error": "In our tests on 28 metals, its plasma frequencies missed the measured ones by 13% in the median and were mostly too high, most of all in the magnets Fe and FeSn, at 1.7 and 2.6 times the measured."}, "notes": ["BoltzTraP2 interpolated the bands from 126 irreducible k-points. The sums over the Fermi surface are at 300 K, without spin–orbit coupling. The plasma frequency is Drude's, unscreened. All electrons are taken to have one mean free path λ, which isn't calculated. Correlations that make electrons heavier are left out."], "structure": {"cell": {"a": 4.302, "c": 10.248}, "sites": [["Sr", "2g", 0, 0.5, 0.2476], ["Ir", "1a", 0, 0, 0], ["Ir", "2g", 0, 0.5, 0.6299], ["Cu", "1b", 0.5, 0.5, 0], ["Ga", "1c", 0.5, 0.5, 0.5], ["Ga", "1d", 0, 0, 0.5], ["Ga", "2g", 0, 0.5, 0.8765]], "relaxed_in": "r²SCAN", "starting_structure": "a calculated one from the Alexandria database"}, "values": {"plasma_frequency_eV": 3.98, "rms_fermi_velocity_1e5_m_per_s": 5.1, "resistivity_times_mean_free_path_1e-16_ohm_m2": 16.5, "lowest_plasma_frequency_eV": 3.15, "highest_plasma_frequency_eV": 4.33, "resistivity_times_mean_free_path_along_best_axis_1e-16_ohm_m2": 13.7, "resistivity_times_mean_free_path_along_worst_axis_1e-16_ohm_m2": 27.9}, "ground_state": {"method": "r²SCAN", "program": "dft", "energy_above_hull_meV_per_atom": 50, "magnetic_order": "none"}, "notes_on_the_results": {"notes": ["The plasma frequency is 4.33 eV in the ab plane and 3.15 along c, with a root mean square of 3.98. On their own k-mesh, these sums have 0.44 states per eV and atom at the Fermi level.", "The resistivity times λ is 13.7 × 10⁻¹⁶ Ω m² in the ab plane and 27.9 along c, with a harmonic mean of 16.5."]}, "run_times": {"this_property": ["r²SCAN single point with band energies (10 atoms, 256 k-points, bands at 50 k-points): 32 s on 4 vCPUs (AMD EPYC).", "r²SCAN single point with band energies, 2 runs (10 atoms, 256 k-points): 15 s (bands at 126 k-points) and 44 s (bands at 320 k-points) on 16 vCPUs (AMD EPYC).", "BoltzTraP2, band interpolation and Boltzmann transport, 2 runs (10 atoms, 9 bands): 7 s (50 irreducible k-points) and 7 s (126 irreducible k-points) on 4 vCPUs (AMD EPYC).", "Together these used 19 vCPU-minutes."]}}